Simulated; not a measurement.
{"formula": "Ag2Mn3(P2O7)2", "space_group": "P-1", "property": "relaxed structure and formation energy", "method": {"name": "r²SCAN+U (U = 1.7 eV on Mn)", "program": "dft", "known_error": "On oxides and halides with a U in our tests, it missed measured formation enthalpies by 0.03 eV per atom and volumes by 1% on average. Its competing phases and elements may have used any of our builds. Put on one zero, their energies agreed within 0.13 meV per atom in nine of ten, but about one magnetic run in fifty ended in another state."}, "notes": ["The hull is built from a list of measured and predicted phases of these elements, in the same method. Most of those were relaxed by a learned potential and then loosely by DFT, which in a few left the potential's cell as it was.", "The energies of the metals with a U, and of O₂, F₂ and Cl₂, each have a shift that is fitted to measured formation enthalpies.", "A label such as Ag1 counts that element's sites, in the structure's order.", "The formation energy is relative to fcc Ag, Mn's fitted energy, black P (measured enthalpies usually start from red P or else from white P, which lies higher) and O₂'s fitted energy.", "Our list of phases has no other structure of this formula, so none was compared.", "Its gap is called direct or indirect in the zone of the magnetic cell, which is twice as large as the crystal's primitive cell and folds its bands.", "In our tests on oxides of divalent Mn or Ni, the gap in r²SCAN with a U was mostly too narrow, by up to 1.8 eV.", "r²SCAN+U can choose the wrong magnetic order, or give one to a crystal that really has none."], "values": {"formation_energy_eV_per_atom": -2.193, "energy_above_hull_meV_per_atom": 0, "band_gap_eV": 2.38, "gap_is_direct": false, "least_direct_gap_eV": 2.4, "density_g_per_cm3": 4.42, "volume_Å3_per_atom": 11.9, "magnetic_order": "antiferromagnetic", "kind_of_order_is_decided_in_this_method": true, "net_moment_μB_per_formula_unit": 0.0, "dimensions_of_bonding": 3, "is_polar": false, "nearest_neighbours_Å": {"P–O": 1.5, "Mn–O": 2.13, "Ag–O": 2.36}, "neighbours": {"Ag1": "7 O at 2.36 to 2.96 Å and 1 Ag at 2.88 Å [1 more O at 3.13 Å]", "Ag2": "6 O at 2.43 to 2.72 Å and 1 Ag at 2.88 Å [2 more O at 3.01 to 3.06 Å]", "Mn1 and Mn3": "6 O at 2.15 to 2.28 Å", "Mn2": "6 O at 2.13 to 2.48 Å", "P1, P2, P3 and P4": "4 O at 1.50 to 1.62 Å", "O1": "2 P at 1.60 Å (149° apart)", "O2, O5, O9, O10 and O12": "1 P at 1.52 to 1.53 Å and 2 Mn at 2.15 to 2.28 Å", "O3": "2 P at 1.61 and 1.62 Å (138° apart) and 1 Ag at 2.84 Å", "O4": "1 P at 1.50 Å, 1 Mn at 2.16 Å (P–O–Mn 154°) and 1 Ag at 2.56 Å", "O6": "1 P at 1.52 Å and 3 Ag (1 at 2.36, 1 at 2.43 and 1 at 2.65 Å)", "O7": "1 P at 1.52 Å, 1 Mn at 2.22 Å and 2 Ag at 2.44 and 2.90 Å", "O8": "1 P at 1.53 Å, 1 Mn at 2.18 Å (P–O–Mn 132°) and 3 Ag (1 at 2.54, 1 at 2.55 and 1 at 2.72 Å)", "O11": "1 P at 1.52 Å and 2 Mn at 2.13 and 2.48 Å", "O13": "1 P at 1.53 Å, 1 Mn at 2.18 Å (P–O–Mn 136°) and 2 Ag at 2.46 and 2.53 Å", "O14": "1 P at 1.53 Å, 2 Mn at 2.19 and 2.28 Å and 1 Ag at 2.96 Å"}, "shortest_distances_of_other_pairs_Å": {"Ag–P": 3.13, "Mn–Mn": 3.29, "Ag–Mn": 3.38}, "lowest_mixture_of_other_formulas": [{"formula": "AgMn6(P3O10)(P2O7)2", "space_group": "P2_1/m", "share_of_atoms": 0.826, "formation_energy_eV_per_atom": -2.375, "structure_is_from": "the Materials Project"}, {"formula": "Ag3PO4", "space_group": "C2/c", "share_of_atoms": 0.174, "formation_energy_eV_per_atom": -1.308, "structure_is_by_analogy": true}], "energy_above_that_mixture_meV_per_atom": -4}, "measured": ["Measured at an unlisted temperature: a = 5.432 Å, b = 6.619 Å, c = 16.510 Å, α = 80.78°, β = 82.43° and γ = 72.82° (Bennazha et al., Journal of Chemical Crystallography, 2000; COD 1509674). The relaxed volume is 1.8% smaller. In the measured cell, the relaxed fractional coordinates put every atom within 0.15 Å of its measured place.", "Measured: volume 12.12 Å³/atom (diffraction)."], "structure": {"cell": {"a": 5.401, "b": 6.603, "c": 16.377, "alpha": 80.62, "beta": 81.73, "gamma": 72.74}, "sites": [["Ag", "2i", 0.082, 0.2785, 0.3711], ["Ag", "2i", 0.3876, 0.7396, 0.5227], ["Mn", "2i", 0.2404, 0.0326, 0.1633], ["Mn", "2i", 0.3344, 0.7105, 0.9253], ["Mn", "2i", 0.4833, 0.3736, 0.6937], ["P", "2i", 0.0874, 0.237, 0.583], ["P", "2i", 0.1257, 0.557, 0.1801], ["P", "2i", 0.222, 0.2178, 0.9603], ["P", "2i", 0.3319, 0.9056, 0.7195], ["O", "2i", 0.0188, 0.6762, 0.0938], ["O", "2i", 0.0788, 0.1585, 0.044], ["O", "2i", 0.1096, 0.0532, 0.6626], ["O", "2i", 0.0959, 0.472, 0.7566], ["O", "2i", 0.1741, 0.8578, 0.801], ["O", "2i", 0.1902, 0.1235, 0.5061], ["O", "2i", 0.2026, 0.6492, 0.4108], ["O", "2i", 0.2558, 0.3784, 0.5937], ["O", "2i", 0.2746, 0.6996, 0.2038], ["O", "2i", 0.3107, 0.3445, 0.1581], ["O", "2i", 0.368, 0.3803, 0.964], ["O", "2i", 0.3936, 0.0244, 0.9202], ["O", "2i", 0.4658, 0.7115, 0.6735], ["O", "2i", 0.4772, 0.9684, 0.2742]], "relaxed_in": "r²SCAN+U (U = 1.7 eV on Mn)", "before_relaxation": {"source": "a measured one from the Crystallography Open Database", "space_group": "P-1", "cell": {"a": 5.432, "b": 6.619, "c": 16.51, "alpha": 80.78, "beta": 82.43, "gamma": 72.82}, "sites": [["Ag", "2i", 0.0974, 0.2661, 0.3688], ["Ag", "2i", 0.3971, 0.7457, 0.5209], ["Mn", "2i", 0.2475, 0.0302, 0.1627], ["Mn", "2i", 0.3316, 0.7104, 0.9242], ["Mn", "2i", 0.4735, 0.376, 0.6951], ["P", "2i", 0.073, 0.2449, 0.5845], ["P", "2i", 0.1278, 0.56, 0.1776], ["P", "2i", 0.2164, 0.2168, 0.9608], ["P", "2i", 0.3222, 0.9088, 0.7194], ["O", "2i", 0.038, 0.682, 0.0889], ["O", "2i", 0.083, 0.157, 0.0439], ["O", "2i", 0.095, 0.063, 0.6636], ["O", "2i", 0.104, 0.465, 0.7618], ["O", "2i", 0.168, 0.863, 0.8002], ["O", "2i", 0.18, 0.134, 0.5101], ["O", "2i", 0.224, 0.649, 0.4113], ["O", "2i", 0.231, 0.39, 0.598], ["O", "2i", 0.275, 0.697, 0.2037], ["O", "2i", 0.313, 0.346, 0.1583], ["O", "2i", 0.357, 0.38, 0.9646], ["O", "2i", 0.386, 0.028, 0.9212], ["O", "2i", 0.45, 0.71, 0.674], ["O", "2i", 0.477, 0.967, 0.2748]]}}, "notes_on_the_results": {"notes": ["DFT reaches this structure both by itself and after a learned potential has taken the relaxation's first steps. No distortion of lower symmetry was looked for, except any that an order of spins or orbitals brings, so the crystal may be unstable against one.", "Through its 7 O, Ag1 shares edges with 1 Ag, 2 Mn and 2 P, and corners with 4 Ag, 2 Mn and 4 P. Through its 6 O, Ag2 shares edges with 3 Ag, 2 Mn and 1 P, and corners with 4 Ag (Ag–O–Ag 66 to 138°) and 4 P. Through its 6 O, Mn1 shares edges with 3 Mn, and corners with 1 Ag and 6 P. Through its 6 O, Mn2 shares edges with 3 Mn, and corners with 6 P. Through its 6 O, Mn3 shares edges with 4 Ag and 1 Mn, and corners with 1 Ag and 6 P. Through its 4 O, each P shares edges with 0 to 2 Ag, and corners with 0 to 5 Ag, 2 to 6 Mn and 1 P (P–O–P 138 to 149°).", "The Ag₃PO₄ in the mixture lies 12 meV per atom below a measured form, which is in space group P-43n (COD 1007043).", "The relaxed crystal is itself among the listed phases, one from the Materials Project, and the Materials Project or the COD lists a sample in its space group.", "Occupations of the d shells' natural orbitals, out of 1 for each spin, with U = 1.7 eV on Mn: Mn1, majority 1.00 × 3, 0.99 × 2 and minority 0.08, 0.07, 0.02 × 3; Mn2, majority 1.00 × 3, 0.99 × 2 and minority 0.08, 0.06, 0.03, 0.02 × 2; Mn3, majority 1.00 × 3, 0.99 × 2 and minority 0.08, 0.07, 0.02 × 3."]}, "run_times": {"relaxation_and_ground_state": ["The learned potential PET-OMat, first guess at the structure, which DFT may not use (46 atoms): 16 s on 4 vCPUs (AMD EPYC).", "r²SCAN+U single point, 53 runs (spin-polarised): from 14 s (46 atoms, 24 k-points, light settings) to 2.3 min (92 atoms, 48 k-points) on 16 vCPUs (AMD EPYC), summing to 36 min.", "r²SCAN+U relaxation, 2 runs (46 atoms, spin-polarised): 34 s (12 k-points, 8 steps) and 58 s (24 k-points, 9 steps) on 16 vCPUs (AMD EPYC).", "r²SCAN+U single point with band energies, 2 runs (92 atoms, 48 k-points, spin-polarised): 4.8 min (bands at 29 k-points) and 5.4 min (bands at 61 k-points) on 16 vCPUs (AMD EPYC).", "Together these used 13 vCPU-hours."]}}